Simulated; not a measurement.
{"material": "amorphous SiO₂/largely crystalline HfO₂ with an oxide layer of 50% In and 50% Nb, at 10.9×10¹⁴ cations/cm²", "family": "thinner and thicker dipole layers between amorphous silica and largely crystalline hafnia", "design": {"dopant": "Nb", "codopant": "In", "share": 50, "cations": 12}, "added_cations_1e14_per_cm2": {"In": 5.44, "Nb": 5.44}, "method": "Learned potentials made this structure. NEP89 quenched the two films, and PET-MAD relaxed them, and then, with every mass set to 25 u, melted the middle of the stack at 5000 K, held it at 3200 K for 4.5 ps, cooled it to 1400 K in 9 ps and then to 100 K, and relaxed it. r²SCAN at 500 eV (PAW, Γ point, dipole correction) then relaxed it for up to 12 steps, towards 0.12 eV/Å. Atoms tagged 0 stayed where the potentials put them, and those tagged 2 moved as one body. The undoped stacks' and crystalline oxides' values were calculated beforehand in the DFT code, with the same PAW files. A threshold shift is the vacuum step of a blank, which is the same stack with a layer of HfO₂, less this stack's. The blank's layer has as many cations as this one. What HSE06 adds to the blank is taken from a blank with eight. No cell was tested for whether bonds still join the silica to the hafnia.", "check_against_measurements": "At this dose the method failed its check. With La, Al and Y, mean shifts from the blank were 0.37 V off, where predicting no shift gives 0.29, though the three came out in the measured order. From the stack with no layer, which wasn't the check's zero, they were 0.20 V off. The measured values were interpolated or scaled from other doses, and the other elements and quantities are unchecked at this one. No measured shift was compared for In. No measured shift was compared for Nb.", "limits": "There is no silicon channel, gate metal or fixed charge, and the layer was put at the interface by hand. The potentials have no explicit long-range electrostatics. PET-MAD's energies favour large dipoles more than r²SCAN's do, so it probably exaggerates differences between layers. The slab's free faces can set its gap. The melt's height is fixed by an assumed volume for each oxide, which the added thickness mostly repeats.", "note": "This is one small glass. Its step scatters from glass to glass by 0.6 to 1.2 V, depending on the layer, so only the mean of many is a prediction. A state's shares are as the DFT code divides it among the atoms, and another division would give other shares.", "zero_of_the_shifts": "The blank only adds HfO₂ to HfO₂, which should shift nothing, yet its vacuum step lies 0.41 ± 0.05 V from that of the stack with no layer, for an unknown cause. So the zero of these shifts is unsure by about that much, and those from the blank were mostly more negative than the measured ones. This layer's mean shift is negative from the blank and positive from the stack with no layer, so the calculation doesn't show which way it moves a threshold.", "threshold_shift_of_all_cells_V": {"mean": -0.185, "standard_error": 0.071, "cells": 127, "mean_from_the_stack_with_no_layer": 0.226}, "r2SCAN": {"vacuum_step_hafnia_less_silica_eV": -1.227, "slab_gap_eV": 2.761, "highest_filled_state_shares": {"O": 0.95, "Si": 0.0, "Hf": 0.05, "Nb": 0.0, "In": 0.0}, "lowest_empty_state_shares": {"O": 0.33, "Si": 0.01, "Hf": 0.01, "Nb": 0.53, "In": 0.12}, "threshold_shift_V": -0.633, "largest_force_left_eV_per_angstrom": 0.085, "dopants": {"In": {"effective_coordination_number": 5.09, "oxygen_bond_angstrom": 2.154, "share_of_its_oxygens_on_Si": 0.12, "share_of_its_oxygens_on_Hf": 0.58}, "Nb": {"effective_coordination_number": 5.04, "oxygen_bond_angstrom": 1.943, "share_of_its_oxygens_on_Si": 0.12, "share_of_its_oxygens_on_Hf": 0.33}}, "Si_O_Si_bridges": 45, "oxygens_on_one_Si": 6, "O_O_bonds": 0}, "structure_from_the_learned_potentials": {"cell_angstrom": [10.5, 10.5, 31.0], "elements": "O Si O O O O Si O O O Si O O Si O O Si Si Si O O Si O O O Si Si O Si O O O Si O O Si Si O O Si O Si O Si O O O O Si Si O O Si O O Si O O Si O O O O O O O Si O O O Si O O O Hf O O O O O Hf O O Hf O O Hf O O O Hf O O O Hf O O O Hf O Hf O O O O O O O O O O O Hf O O Hf Hf Hf O O Hf O O Hf Hf Hf Hf Hf Hf Hf O O O Hf Hf Hf O O O O O O Hf O O O Nb Nb In O O O O O O In O Nb Nb O O O In O O In Nb O O O O O O O O O In O In Nb", "tags": "010010001011001101110100101100110100100110001000000100100001011101101111112212221112112212212112212111222112122222112122222121222111111121111212111111111111111111111111111111111111", "positions_angstrom": [[7.891, 5.193, 6.458], [9.295, 1.704, 10.564], [6.822, 0.282, 8.188], [1.609, 0.13, 8.139], [1.891, 1.636, 10.434], [0.536, 1.276, 6.017], [8.693, 3.921, 7.122], [8.406, 7.182, 8.159], [3.645, 8.843, 12.584], [0.491, 7.145, 8.052], [8.786, 4.664, 10.236], [7.786, 1.686, 10.004], [2.058, 3.404, 5.508], [9.74, 7.282, 9.098], [9.65, 6.062, 10.168], [7.192, 9.061, 10.106], [4.563, 2.6, 8.397], [2.604, 8.189, 11.558], [1.733, 5.369, 11.489], [7.304, 5.089, 10.75], [5.439, 8.671, 7.891], [10.192, 9.278, 11.354], [3.94, 5.146, 5.37], [1.858, 6.798, 5.779], [2.118, 5.547, 9.902], [4.308, 0.776, 6.068], [5.847, 5.777, 11.092], [1.314, 9.173, 11.548], [6.03, 9.64, 9.042], [7.02, 7.79, 5.985], [5.229, 8.084, 14.677], [3.89, 2.038, 12.445], [7.302, 1.797, 8.454], [9.897, 8.69, 9.87], [4.41, 7.724, 5.624], [0.564, 7.515, 6.456], [6.062, 8.932, 11.289], [9.622, 7.086, 5.828], [4.414, 2.258, 5.319], [3.048, 2.554, 11.16], [9.658, 0.361, 11.492], [1.221, 1.483, 8.941], [6.127, 2.892, 8.495], [3.434, 6.524, 6.106], [5.156, 5.012, 12.289], [3.928, 3.719, 7.442], [5.436, 10.142, 5.711], [4.317, 1.161, 7.66], [8.194, 6.815, 6.579], [3.628, 3.622, 5.853], [8.135, 2.38, 7.17], [2.34, 6.708, 12.233], [0.884, 2.815, 6.437], [3.536, 6.479, 7.715], [10.144, 1.468, 9.212], [1.424, 10.497, 6.517], [8.848, 4.271, 8.683], [2.868, 0.084, 5.78], [5.616, 8.594, 6.275], [9.413, 3.316, 11.031], [0.703, 9.109, 6.198], [5.957, 7.342, 11.555], [2.361, 3.913, 11.822], [4.988, 9.789, 10.292], [10.112, 3.799, 6.349], [4.018, 2.797, 9.89], [3.412, 6.413, 9.325], [1.507, 2.741, 7.954], [4.838, 5.79, 9.804], [6.973, 0.22, 15.325], [4.746, 9.289, 13.667], [3.15, 7.864, 10.057], [5.009, 6.002, 20.078], [6.655, 0.668, 21.981], [10.077, 0.672, 24.151], [8.33, 10.055, 23.864], [9.808, 3.216, 20.969], [6.578, 9.733, 25.676], [8.328, 7.332, 23.672], [8.325, 2.082, 23.665], [3.209, 0.041, 20.319], [8.525, 8.839, 16.542], [2.194, 3.992, 20.811], [4.826, 8.586, 25.253], [1.168, 1.296, 19.827], [6.941, 4.458, 17.773], [1.326, 8.588, 25.257], [1.326, 4.809, 23.867], [4.085, 10.471, 14.586], [4.826, 10.056, 23.862], [8.326, 3.333, 25.251], [7.221, 3.003, 20.228], [8.327, 4.807, 23.865], [1.959, 1.95, 16.643], [10.31, 10.064, 20.373], [3.078, 2.041, 25.62], [3.081, 7.292, 25.629], [8.476, 5.876, 14.238], [6.577, 5.921, 24.156], [0.479, 7.635, 17.534], [8.352, 6.905, 21.518], [9.799, 8.252, 20.917], [4.824, 4.808, 23.865], [6.573, 7.293, 25.624], [6.576, 2.041, 25.618], [6.508, 8.494, 18.632], [1.803, 4.754, 17.677], [4.823, 7.333, 23.669], [6.601, 6.008, 22.124], [4.824, 2.082, 23.665], [10.073, 2.039, 25.624], [1.326, 10.057, 23.864], [3.076, 0.672, 24.15], [1.323, 7.335, 23.674], [10.125, 0.85, 22.013], [8.244, 1.844, 21.521], [8.328, 8.585, 25.255], [3.163, 5.219, 19.657], [3.075, 9.734, 25.677], [1.323, 2.084, 23.667], [4.825, 3.333, 25.25], [10.078, 9.732, 25.68], [10.074, 7.29, 25.633], [1.25, 7.317, 21.471], [10.076, 5.923, 24.158], [1.177, 2.474, 21.544], [1.325, 3.335, 25.253], [6.578, 0.67, 24.149], [3.075, 5.923, 24.157], [6.464, 9.974, 20.203], [4.46, 9.286, 16.926], [2.801, 1.139, 21.915], [8.382, 0.277, 20.153], [3.213, 3.438, 16.838], [5.046, 7.283, 21.64], [6.344, 6.455, 18.527], [6.576, 4.481, 25.678], [10.182, 6.061, 22.025], [6.887, 8.352, 21.331], [4.104, 3.699, 18.633], [3.098, 6.425, 21.922], [10.076, 4.48, 25.681], [0.492, 1.338, 17.832], [3.074, 4.481, 25.68], [9.593, 8.176, 12.435], [3.42, 4.378, 15.122], [3.38, 0.206, 16.344], [0.765, 5.954, 16.526], [6.47, 8.89, 16.394], [9.802, 0.652, 16.164], [10.369, 9.986, 18.359], [2.046, 6.898, 19.583], [9.645, 2.695, 17.984], [10.497, 7.901, 14.925], [7.908, 3.124, 15.514], [4.558, 3.63, 13.551], [2.674, 10.139, 18.381], [10.297, 9.073, 16.431], [10.017, 6.606, 13.541], [4.467, 1.812, 16.73], [7.164, 1.211, 17.85], [1.653, 9.241, 20.992], [8.764, 4.08, 19.218], [9.404, 5.404, 16.822], [4.483, 9.036, 20.766], [4.405, 6.332, 15.526], [7.604, 5.017, 15.884], [5.003, 0.827, 19.656], [6.045, 9.671, 12.738], [8.072, 6.01, 19.705], [4.373, 6.404, 17.718], [5.914, 4.817, 14.98], [0.254, 5.437, 12.212], [6.784, 6.716, 16.532], [0.648, 5.444, 14.769], [2.459, 6.991, 16.084], [2.835, 8.044, 17.892], [1.646, 9.942, 16.062], [5.825, 2.552, 18.736], [8.013, 1.376, 16.245]]}, "structure_after_r2SCAN": {"cell_angstrom": [10.5, 10.5, 31.0], "elements": "O Si O O O O Si O O O Si O O Si O O Si Si Si O O Si O O O Si Si O Si O O O Si O O Si Si O O Si O Si O Si O O O O Si Si O O Si O O Si O O Si O O O O O O O Si O O O Si O O O Hf O O O O O Hf O O Hf O O Hf O O O Hf O O O Hf O O O Hf O Hf O O O O O O O O O O O Hf O O Hf Hf Hf O O Hf O O Hf Hf Hf Hf Hf Hf Hf O O O Hf Hf Hf O O O O O O Hf O O O Nb Nb In O O O O O O In O Nb Nb O O O In O O In Nb O O O O O O O O O In O In Nb", "tags": "010010001011001101110100101100110100100110001000000100100001011101101111112212221112112212212112212111222112122222112122222121222111111121111212111111111111111111111111111111111111", "positions_angstrom": [[7.891, 5.193, 6.458], [9.3, 1.683, 10.559], [6.822, 0.282, 8.188], [1.609, 0.13, 8.139], [1.906, 1.631, 10.428], [0.536, 1.276, 6.017], [8.693, 3.921, 7.122], [8.406, 7.182, 8.159], [3.709, 8.751, 12.59], [0.491, 7.145, 8.052], [8.796, 4.646, 10.242], [7.789, 1.67, 10.004], [2.058, 3.404, 5.508], [9.74, 7.282, 9.098], [9.622, 6.07, 10.168], [7.221, 9.055, 10.063], [4.563, 2.6, 8.397], [2.634, 8.178, 11.547], [1.781, 5.31, 11.465], [7.31, 5.023, 10.781], [5.439, 8.671, 7.891], [10.273, 9.281, 11.348], [3.94, 5.146, 5.37], [1.858, 6.798, 5.779], [2.193, 5.495, 9.892], [4.308, 0.776, 6.068], [5.871, 5.757, 11.067], [1.404, 9.233, 11.492], [6.03, 9.64, 9.042], [7.02, 7.79, 5.985], [5.381, 8.013, 14.591], [3.977, 1.995, 12.412], [7.302, 1.797, 8.454], [9.929, 8.682, 9.879], [4.41, 7.724, 5.624], [0.564, 7.515, 6.456], [6.112, 8.9, 11.253], [9.622, 7.086, 5.828], [4.414, 2.258, 5.319], [3.085, 2.52, 11.164], [9.692, 0.349, 11.488], [1.221, 1.483, 8.941], [6.127, 2.892, 8.495], [3.434, 6.524, 6.106], [5.08, 5.061, 12.251], [3.928, 3.719, 7.442], [5.436, 10.142, 5.711], [4.317, 1.161, 7.66], [8.194, 6.815, 6.579], [3.628, 3.622, 5.853], [8.135, 2.38, 7.17], [2.222, 6.722, 12.214], [0.884, 2.815, 6.437], [3.536, 6.479, 7.715], [10.144, 1.458, 9.203], [1.424, 10.497, 6.517], [8.848, 4.271, 8.683], [2.868, 0.084, 5.78], [5.616, 8.594, 6.275], [9.412, 3.286, 11.022], [0.703, 9.109, 6.198], [6.036, 7.315, 11.522], [2.417, 3.874, 11.828], [5.002, 9.761, 10.3], [10.112, 3.799, 6.349], [4.033, 2.793, 9.888], [3.465, 6.382, 9.315], [1.507, 2.741, 7.954], [4.913, 5.781, 9.745], [7.148, 0.157, 15.187], [4.846, 9.219, 13.625], [3.206, 7.817, 10.069], [5.255, 5.987, 19.968], [6.884, 0.636, 21.858], [10.308, 0.658, 24.033], [8.561, 10.042, 23.746], [10.039, 3.176, 20.842], [6.809, 9.72, 25.558], [8.559, 7.318, 23.554], [8.556, 2.069, 23.546], [3.431, -0.004, 20.212], [8.721, 8.824, 16.422], [2.42, 3.944, 20.677], [5.058, 8.573, 25.135], [1.392, 1.239, 19.705], [7.172, 4.403, 17.659], [1.557, 8.574, 25.138], [1.557, 4.796, 23.748], [4.24, 10.42, 14.538], [5.057, 10.043, 23.743], [8.557, 3.32, 25.132], [7.446, 2.955, 20.101], [8.558, 4.794, 23.746], [2.159, 1.873, 16.547], [10.534, 10.019, 20.273], [3.309, 2.027, 25.502], [3.312, 7.279, 25.511], [8.648, 5.82, 14.127], [6.808, 5.907, 24.037], [0.714, 7.564, 17.454], [8.582, 6.87, 21.396], [10.035, 8.209, 20.796], [5.055, 4.795, 23.747], [6.804, 7.279, 25.506], [6.807, 2.028, 25.5], [6.745, 8.43, 18.522], [1.998, 4.725, 17.542], [5.054, 7.32, 23.551], [6.836, 5.982, 22.006], [5.055, 2.069, 23.546], [10.304, 2.026, 25.505], [1.557, 10.044, 23.745], [3.307, 0.658, 24.031], [1.554, 7.322, 23.556], [10.353, 0.821, 21.896], [8.47, 1.809, 21.401], [8.559, 8.572, 25.137], [3.411, 5.197, 19.56], [3.306, 9.72, 25.558], [1.554, 2.071, 23.548], [5.056, 3.32, 25.132], [10.309, 9.719, 25.562], [10.305, 7.277, 25.514], [1.48, 7.283, 21.359], [10.307, 5.91, 24.04], [1.411, 2.432, 21.421], [1.556, 3.322, 25.134], [6.809, 0.657, 24.03], [3.306, 5.91, 24.039], [6.693, 9.943, 20.094], [4.677, 9.228, 16.851], [3.037, 1.112, 21.79], [8.612, 0.242, 20.039], [3.379, 3.39, 16.761], [5.286, 7.259, 21.531], [6.565, 6.413, 18.413], [6.807, 4.468, 25.56], [10.409, 6.032, 21.911], [7.12, 8.322, 21.213], [4.34, 3.686, 18.513], [3.333, 6.384, 21.808], [10.307, 4.467, 25.562], [0.678, 1.276, 17.715], [3.306, 4.468, 25.562], [9.756, 8.168, 12.449], [3.637, 4.302, 15.056], [3.573, 0.162, 16.312], [0.993, 5.939, 16.337], [6.665, 8.816, 16.27], [10.028, 0.576, 16.058], [10.582, 9.908, 18.262], [2.285, 6.858, 19.479], [9.853, 2.633, 17.88], [10.713, 7.704, 14.937], [8.139, 3.029, 15.431], [4.791, 3.541, 13.489], [2.89, 10.097, 18.267], [10.515, 9.005, 16.363], [10.188, 6.521, 13.452], [4.658, 1.758, 16.677], [7.376, 1.141, 17.727], [1.883, 9.203, 20.893], [8.995, 4.041, 19.107], [9.606, 5.355, 16.66], [4.716, 9.01, 20.659], [4.661, 6.219, 15.438], [7.84, 4.91, 15.796], [5.219, 0.792, 19.55], [6.122, 9.642, 12.689], [8.299, 5.98, 19.578], [4.577, 6.346, 17.622], [6.152, 4.674, 14.841], [0.275, 5.295, 12.104], [6.942, 6.629, 16.386], [0.858, 5.337, 14.6], [2.686, 6.912, 15.931], [3.035, 7.973, 17.757], [1.836, 9.841, 15.978], [6.041, 2.502, 18.613], [8.22, 1.265, 16.121]]}, "run_times": ["melt and quench of 2 cells with the learned potential PET-MAD, 64 runs (180 atoms): 2,372 to 5,645 s each on 4 vCPUs (AMD EPYC, Intel Xeon).", "r²SCAN relaxation, 128 runs (180 atoms): 135 to 1,018 s each on 16 vCPUs (AMD EPYC, Intel Xeon).", "HSE06 single point, 4 runs (180 atoms): 771 to 895 s each on 16 vCPUs (AMD EPYC)."]}